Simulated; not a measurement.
{"series": "addition to dangling bonds, as the site changes (reaction: SiH₂(g) → SiH₂*; crystal: 4H-SiC; face: (000-1) with bilayer steps; cover of the other sites: H)", "what_changes": "the site", "about": "These values are gathered from the members' own records, and the series may have further members that aren't given here. A pair of members is compared in the methods that have both. The methods disagree on it if two put it in opposite orders, each by more than any stated margin, and it's otherwise too close to tell if one is within that margin. Signs are counted likewise. A percentage is null where the mean size is within the margin. Agreement between methods doesn't show that they're right.", "quantities": [{"quantity": "the largest rise on the whole way from the reactants to the products, any desorption included, in eV", "methods_and_checks": ["Plane-wave PAW DFT on slabs in the DFT code, with no zero-point terms. A learned potential proposed the structures, r²SCAN+rVV10 converged them, and any other method is a single point on those. This sort of step missed our check against measurements. Against the measured activation energy of acetylene's sticking on Si(001), with zero-point terms added and the lowest of our mechanisms, r²SCAN+rVV10 was 0.50 eV too low (311% of its size). On the same structures the error was 0.48 eV (302%) in HSE06-D3(BJ), 0.41 eV (255%) in rev-vdW-DF2, 0.01 eV (6%) in RPBE. An apparent activation energy of sticking is only a rough measure of the saddle's energy from the gas. RPBE has no dispersion term, so can put a state that dispersion binds, as it does a large adsorbed molecule, far too high. The methods' agreement is therefore also counted without it."], "members": [{"member": "at an atom of a step's edge and a top atom bonded to it (bare Si and bare C)", "note": "No saddle was found. Its own record lists a doubt.", "r²SCAN+rVV10": 0.0}, {"member": "at an atom of a step's edge and the lower terrace's nearest (bare Si and bare C)", "note": "No saddle was found. Its own record lists a doubt.", "r²SCAN+rVV10": 0.0}, {"member": "at two neighbouring atoms of a step's edge (bare Si and bare Si)", "note": "Its own record lists a doubt. Its barrier counts from a state that already has one of the new bonds, so its saddle is only the later part's. Its saddle is very loose, or another motion's.", "r²SCAN+rVV10": 0.02, "HSE06-D3(BJ)": 0.02, "rev-vdW-DF2": 0.03, "RPBE": 0.02, "ωB97M-V": 0.03}]}, {"quantity": "the reaction energy, in eV", "methods_and_checks": ["Plane-wave PAW DFT on slabs in the DFT code, with no zero-point terms. A learned potential proposed the structures, r²SCAN+rVV10 converged them, and any other method is a single point on those. This sort of step missed our check against measurements. Against the measured activation energy of acetylene's sticking on Si(001), with zero-point terms added and the lowest of our mechanisms, r²SCAN+rVV10 was 0.50 eV too low (311% of its size). On the same structures the error was 0.48 eV (302%) in HSE06-D3(BJ), 0.41 eV (255%) in rev-vdW-DF2, 0.01 eV (6%) in RPBE. An apparent activation energy of sticking is only a rough measure of the saddle's energy from the gas. RPBE has no dispersion term, so can put a state that dispersion binds, as it does a large adsorbed molecule, far too high. The methods' agreement is therefore also counted without it."], "members": [{"member": "at an atom of a step's edge and a top atom bonded to it (bare Si and bare C)", "note": "Its own record lists a doubt.", "r²SCAN+rVV10": -3.49, "HSE06-D3(BJ)": -3.59, "rev-vdW-DF2": -3.18, "RPBE": -2.73, "ωB97M-V": -3.23}, {"member": "at an atom of a step's edge and the lower terrace's nearest (bare Si and bare C)", "note": "Its own record lists a doubt.", "r²SCAN+rVV10": -5.33, "HSE06-D3(BJ)": -5.71, "rev-vdW-DF2": -5.14, "RPBE": -4.51}, {"member": "at two neighbouring atoms of a step's edge (bare Si and bare Si)", "note": "Its own record lists a doubt. Its barrier counts from a state that already has one of the new bonds, so its saddle is only the later part's. The program warned of one of its states in RPBE.", "r²SCAN+rVV10": -4.25, "HSE06-D3(BJ)": -4.54, "rev-vdW-DF2": -4.13, "RPBE": -3.64, "ωB97M-V": -4.33}], "agreement": {"margin": 0.03, "all methods but RPBE": {"on_each_member's_sign": {"agree": 3, "disagree": 0}, "on_each_pair's_order": {"agree": 3, "disagree": 0}}, "all methods": {"on_each_member's_sign": {"agree": 3, "disagree": 0}, "on_each_pair's_order": {"agree": 3, "disagree": 0}}, "HSE06-D3(BJ) against r²SCAN+rVV10": {"on_each_member's_sign": {"agree": 3, "disagree": 0}, "on_each_pair's_order": {"agree": 3, "disagree": 0}, "mean_difference": -0.257, "mean_absolute_difference_as_percent_of_the_mean_size": 5.9, "mean_absolute_difference_in_changes_between_members_as_percent_of_their_mean_size": 15.2}, "rev-vdW-DF2 against r²SCAN+rVV10": {"on_each_member's_sign": {"agree": 3, "disagree": 0}, "on_each_pair's_order": {"agree": 3, "disagree": 0}, "mean_difference": 0.207, "mean_absolute_difference_as_percent_of_the_mean_size": 4.7, "mean_absolute_difference_in_changes_between_members_as_percent_of_their_mean_size": 10.3}, "ωB97M-V against r²SCAN+rVV10": {"on_each_member's_sign": {"agree": 2, "disagree": 0}, "on_each_pair's_order": {"agree": 1, "disagree": 0}, "mean_difference": 0.09, "mean_absolute_difference_as_percent_of_the_mean_size": 4.4, "mean_absolute_difference_in_changes_between_members_as_percent_of_their_mean_size": 44.7}, "RPBE against r²SCAN+rVV10": {"on_each_member's_sign": {"agree": 3, "disagree": 0}, "on_each_pair's_order": {"agree": 3, "disagree": 0}, "mean_difference": 0.73, "mean_absolute_difference_as_percent_of_the_mean_size": 16.8, "mean_absolute_difference_in_changes_between_members_as_percent_of_their_mean_size": 11.4}}}]}